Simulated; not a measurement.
{"formula": "Ca3Al2Si3O12", "space_group": "Ia-3d", "property": "relaxed structure and ground state", "method": {"name": "AM05", "program": "VASP 6.6.1", "in_general": "The crystal is relaxed with density functional theory in VASP, a plane-wave PAW code, using AM05, a GGA functional, with spin. DFT starts from a learned potential's guess (PET-MAD or PET-OMat) where that lies near the starting structure, and from the starting structure too where the guess goes far. A few collinear magnetic orders are tried wherever a moment survives, and the relaxation keeps the starting symmetry unless such an order lowers it. All this is at 0 K, for perfectly ordered crystals, without zero-point energy, spin–orbit coupling, a Hubbard U or long-range dispersion forces. VASP gives the energies, forces and stresses, and our own optimiser moves the atoms and the cell, with the stress corrected for the finite cutoff."}, "values": {"volume_Å3_per_atom": 10.43, "density_g_per_cm3": 3.58, "band_gap_eV": 5.22, "least_direct_gap_eV": 5.22, "magnetic_order": "none"}, "structure": {"cell": {"a": 11.863}, "sites": [["Ca", "24c", 0.125, 0, 0.25], ["Al", "16a", 0, 0, 0], ["Si", "24d", 0.375, 0, 0.25], ["O", "96h", 0.0377, 0.0454, 0.6512]], "relaxed_in": "AM05", "starting_structure": "a measured one from the Crystallography Open Database", "before_relaxation": {"space_group": "Ia-3d", "cell": {"a": 11.847}, "sites": [["Ca", "24c", 0.125, 0, 0.25], ["Al", "16a", 0, 0, 0], ["Si", "24d", 0.375, 0, 0.25], ["O", "96h", 0.0382, 0.0453, 0.6514]]}}, "measured": ["Measured at 293 K: a = 11.847 Å (Geiger and Armbruster, American Mineralogist 82, 740, 1997; COD 9001868). The relaxed volume is 0.4% larger. In the measured cell, the relaxed fractional coordinates put every atom within 0.01 Å of its measured place."], "notes_on_the_results": {"notes": ["Relaxed Ca₃Al₂Si₃O₁₂: space group Ia-3d, 80 atoms in the primitive cell, 10.43 Å³ per atom, 3.58 g/cm³", "Neighbours: Ca has 8 O (4 at 2.32 and 4 at 2.49 Å). Al has 6 O at 1.93 Å [AlO₆ octahedron]. Si has 4 O at 1.65 Å [SiO₄ tetrahedron, angles 102 to 113°]. O has 1 Si at 1.65 Å, 1 Al at 1.93 Å (Si–O–Al 136°) and 2 Ca at 2.32 and 2.49 Å. The shortest Ca–Si distance is 2.97 Å, Ca–Al 3.32 Å, Al–Si 3.32 Å, Ca–Ca 3.63 Å and Si–Si 3.63 Å.", "Elemental O couldn't be calculated in AM05, so there is no formation energy.", "Magnetism: no moments survive from a start with parallel spins.", "Band gap (AM05): 5.22 eV, direct, at Γ."]}, "run_times": {"this_calculation": ["The learned potential PET-MAD, first guess at the structure, which DFT may not use (80 atoms): 11 s on 4 vCPUs (Intel Xeon).", "VASP, AM05 single point, 2 runs (80 atoms): 4.0 min (2×2×2 k-mesh, spin-polarised, light settings) and 5.4 min (3×3×3 k-mesh) on 32 vCPUs (Intel Xeon).", "The learned potential PET-OMat, finite-difference Hessian to precondition DFT's relaxation (80 atoms): 11 s on 4 vCPUs (AMD EPYC).", "VASP, AM05 relaxation (80 atoms, 2×2×2 k-mesh, 3 steps): 6.0 min on 32 vCPUs (Intel Xeon).", "VASP, AM05 single point with band energies (80 atoms, 3×3×3 k-mesh, bands at 10 k-points): 7.2 min on 32 vCPUs (Intel Xeon).", "Together these used 12 vCPU-hours."]}}